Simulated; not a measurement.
{"formula": "Ag3AsS3", "space_group": "R3c", "property": "Bader charges", "method": {"name": "r²SCAN, with Bader's analysis of the density", "program": "our DFT code", "known_error": "In our tests on over 100 crystals, our DFT code's and VASP's mean charges of an element differed by 0.01 e in the median, and by about 0.3 e at most, in perchlorates, where our DFT code's match a calculation with all the electrons."}, "notes": ["A Bader charge is not an oxidation state: in a salt it's usually smaller, and in an alloy it also counts how the atoms share the space.", "Our own script averages the atoms' charges, and gives any maximum of the density on a bond between two like atoms of a non-metal or metalloid to those atoms.", "The remaining notes are on the crystal's structure and ground state.", "r²SCAN puts Cu's and Ag's filled d levels too high, so such a compound's gap is typically 0.6 to 1.1 eV too narrow, and can close."], "values": {"mean_charges_e": {"Ag": 0.41, "As": 0.81, "S": -0.68}, "mean_basin_volumes_Å3": {"Ag": 20.9, "As": 20.5, "S": 22.9}}, "structure": {"cell": {"a": 10.733, "c": 9.14}, "sites": [["Ag", "18b", 0.0373, 0.4128, 0], ["As", "6a", 0, 0, 0.1171], ["S", "18b", 0.2155, 0.0997, 0.9974]], "relaxed_in": "r²SCAN", "starting_structure": "a measured one from the Crystallography Open Database"}, "ground_state": {"method": "r²SCAN", "program": "our DFT code", "energy_above_hull_meV_per_atom": 0, "magnetic_order": "none"}, "run_times": {"this_property": ["Our DFT code, r²SCAN single point with Bader charges (14 atoms, 144 k-points): 19 s on 4 vCPUs (AMD EPYC)."]}}